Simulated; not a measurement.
{"formula": "Zr7Ir2Te2", "space_group": "Imm2", "property": "electric field gradients and quadrupole couplings", "method": {"name": "r²SCAN", "program": "dft", "known_error": "These runs use's own PAW data, which differ from the ground state's."}, "notes": ["The gradients are for atoms at rest. Vzz is the tensor's principal value of largest size. A coupling is the size of eQVzz/h, for the isotope's tabulated quadrupole moment Q (Stone, IAEA, INDC(NDS)-0833, 2021). A site's number counts its element's sites in the structure's order.", "Spin–orbit coupling is left out, which can move the gradients at and beside Ir and Te. In our tests it moved some heavy elements' by next to nothing, and Bi's in Bi₂Se₃ by over half."], "structure": {"cell": {"a": 3.666, "b": 14.723, "c": 9.055}, "sites": [["Zr", "2a", 0, 0, 0], ["Zr", "4d", 0, 0.1323, 0.4259], ["Zr", "4d", 0, 0.3193, 0.6338], ["Zr", "4d", 0, 0.3495, 0.2645], ["Ir", "4d", 0, 0.2365, 0.9402], ["Te", "2a", 0, 0, 0.6724], ["Te", "2b", 0, 0.5, 0.7683]], "relaxed_in": "r²SCAN", "starting_structure": "a calculated one, made by putting other elements into a structure from the Materials Project or the Crystallography Open Database and relaxing it with the learned potential PET-OMat"}, "values": {"sites": {"Zr1": {"Vzz_1e21_V_per_m2": 6.8, "asymmetry": 0.66, "isotope": "91Zr", "quadrupole_coupling_size_MHz": 29.0, "highest_NQR_line_MHz": 8.1}, "Zr2": {"Vzz_1e21_V_per_m2": 2.91, "asymmetry": 0.13, "isotope": "91Zr", "quadrupole_coupling_size_MHz": 12.4, "highest_NQR_line_MHz": 3.71}, "Zr3": {"Vzz_1e21_V_per_m2": 7.1, "asymmetry": 0.15, "isotope": "91Zr", "quadrupole_coupling_size_MHz": 30.2, "highest_NQR_line_MHz": 9.02}, "Zr4": {"Vzz_1e21_V_per_m2": 3.65, "asymmetry": 0.36, "isotope": "91Zr", "quadrupole_coupling_size_MHz": 15.5, "highest_NQR_line_MHz": 4.55}, "Ir": {"Vzz_1e21_V_per_m2": 31.4, "asymmetry": 0.42, "Vzz_axis": "along a", "isotope": "191Ir", "quadrupole_coupling_size_MHz": 620, "highest_NQR_line_MHz": 319}, "Te1": {"Vzz_1e21_V_per_m2": -7.24, "asymmetry": 0.19}, "Te2": {"Vzz_1e21_V_per_m2": 5.08, "asymmetry": 0.16}}}, "ground_state": {"method": "r²SCAN", "program": "dft", "energy_above_hull_meV_per_atom": 35, "magnetic_order": "none"}, "notes_on_the_results": {"notes": ["By Löwdin's projections in the DFT code, Ir's d orbitals hold 7.90 electrons, and dxy + dx²−y² − (dxz + dyz)/2 − dz² is +0.01, with z along the axis of Vzz. These counts move charge from anions to cations, so they compare only between sites with like neighbours, and to about 0.03 electron. A positive imbalance makes Vzz more positive, but uneven p orbitals, which aren't counted, often outweigh it.", "The gradient at Ir is less sure than the known error says.", "At Zr1, Zr2, Zr3, Zr4, Te1 and Te2, a coarser mesh of k-points may change the gradient by up to a quarter, or by 0.04 × 10²¹ V/m² where it is small."]}, "run_times": {"this_property": ["r²SCAN single point with electric field gradients (11 atoms, 864 k-points): 3.0 min on 4 vCPUs (Intel Xeon).", "r²SCAN single point with electric field gradients on a coarser k-mesh as a check (11 atoms, 432 k-points): 1.9 min on 4 vCPUs (Intel Xeon).", "r²SCAN single point (11 atoms, 432 k-points): 22 s on 16 vCPUs (AMD EPYC).", "Together these used 26 vCPU-minutes."]}}